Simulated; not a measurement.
{"formula": "CuNi2Ti3(PO4)6", "space_group": "P1", "property": "effective masses", "method": {"name": "r²SCAN+U without spin–orbit coupling or phonons, as the bare bands' conductivity masses, averaged over each edge's carriers at 300 K", "program": "The DFT code and BoltzTraP2 26.3.1"}, "notes": ["A carrier's mass is the harmonic mean over directions.", "The distance to the next band is the least at one k-point, among the states within 0.1 eV of the edge.", "The moments are held in their order, which a real crystal may have lost at 300 K. Another order, even of nearly the same energy, can halve or double a heavy mass.", "Values are capped at 50 mₑ. A heavier mass is only rough, and the interpolation's noise can make it far too light.", "These masses can depend strongly on the U, and with the same U two codes differed by a quarter in one of our tests. Real carriers in such a crystal may hop as small polarons, which are left out.", "The remaining notes are on the crystal's structure and ground state.", "r²SCAN binds monovalent Cu in oxides too weakly against divalent Cu and the metal, by about 0.1 eV for each Cu atom in our test against measurement. So it makes Cu₂O unstable against CuO and Cu, though the real one is stable.", "r²SCAN+U can choose the wrong magnetic order, or give one to a crystal that really has none."], "caution": "Some of these results are doubtful; see the notes after them.", "structure": {"cell": {"a": 8.345, "b": 8.369, "c": 8.442, "alpha": 61.26, "beta": 60.98, "gamma": 61.72}, "sites": [["Cu", "1a", 0, 0, 0], ["Ni", "1a", 0.3601, 0.3623, 0.3518], ["Ni", "1a", 0.8621, 0.866, 0.8516], ["Ti", "1a", 0.2132, 0.2174, 0.2036], ["Ti", "1a", 0.5059, 0.5058, 0.494], ["Ti", "1a", 0.7164, 0.7197, 0.708], ["P", "1a", 0.1075, 0.8101, 0.396], ["P", "1a", 0.3138, 0.6095, 0.8956], ["P", "1a", 0.3994, 0.1083, 0.806], ["P", "1a", 0.6102, 0.9114, 0.3053], ["P", "1a", 0.8097, 0.4067, 0.0946], ["P", "1a", 0.9053, 0.317, 0.5968], ["O", "1a", 0.0463, 0.831, 0.2475], ["O", "1a", 0.1057, 0.3051, 0.4372], ["O", "1a", 0.1213, 0.7611, 0.8929], ["O", "1a", 0.1769, 0.9772, 0.3423], ["O", "1a", 0.2414, 0.0451, 0.843], ["O", "1a", 0.2679, 0.6124, 0.4278], ["O", "1a", 0.3011, 0.4502, 0.0936], ["O", "1a", 0.3555, 0.1783, 0.9667], ["O", "1a", 0.3851, 0.5241, 0.7386], ["O", "1a", 0.4267, 0.2683, 0.607], ["O", "1a", 0.4496, 0.1081, 0.2904], ["O", "1a", 0.4748, 0.6806, 0.8527], ["O", "1a", 0.5303, 0.7532, 0.3608], ["O", "1a", 0.5993, 0.9503, 0.7962], ["O", "1a", 0.6115, 0.4322, 0.2595], ["O", "1a", 0.6717, 0.8671, 0.4704], ["O", "1a", 0.7531, 0.3794, 0.5082], ["O", "1a", 0.7712, 0.9137, 0.1125], ["O", "1a", 0.8026, 0.6083, 0.9384], ["O", "1a", 0.8353, 0.2588, 0.0284], ["O", "1a", 0.8569, 0.4828, 0.6622], ["O", "1a", 0.9028, 0.1252, 0.7505], ["O", "1a", 0.9469, 0.8074, 0.595], ["O", "1a", 0.9767, 0.3547, 0.1621]], "relaxed_in": "r²SCAN+U (U = 2.4 eV on Ni and 1.4 eV on Ti)", "starting_structure": "a calculated one from the Materials Project"}, "values": {"electron_mass_mₑ": 48, "electron_masses_by_direction_mₑ": {"along [11−1]": 19, "along [1−1−1]": "over 50", "at 3° from [1−11]": "over 50"}, "electron_density_of_states_mass_mₑ": 12, "effective_density_of_conduction_states_at_300_K_per_cm3": 1e+21, "distance_to_the_next_conduction_band_of_its_spin_eV": 0.39, "hole_mass_mₑ": "over 50", "hole_masses_by_direction_mₑ": {"along [1−11]": 41, "at 2° from [1−1−1]": "over 50", "at 3° from [11−1]": "over 50"}, "hole_density_of_states_mass_mₑ": 14, "effective_density_of_valence_states_at_300_K_per_cm3": 1.4e+21, "distance_to_the_next_valence_band_of_its_spin_eV": 0.64}, "ground_state": {"method": "r²SCAN+U", "program": "dft", "energy_above_hull_meV_per_atom": 37, "magnetic_order": "antiferromagnetic"}, "notes_on_the_results": {"notes": ["Electrons: 19.1 mₑ along [11−1], 170 along [1−1−1] and 250 at 3° from [1−11], with a harmonic mean of 48.3. Their density-of-states mass, with all bands and valleys, is 11.8 mₑ. At the edge's own wavevector, the next band of its spin lies 0.40 eV higher. Among the states within 0.1 eV of the edge, that vertical distance falls to about 0.39 eV.", "Holes: 40.8 mₑ along [1−11], 110 at 2° from [1−1−1] and 2800 at 3° from [11−1], with a harmonic mean of 89. Their density-of-states mass, with all bands and valleys, is 14.5 mₑ. At the edge's own wavevector, the next band of its spin lies 0.65 eV lower. Among the states within 0.1 eV of the edge, that vertical distance falls to about 0.64 eV.", "The gap of these bands, 1.01 eV, is well under HSE06's, 3.42, but HSE06 can overstate the gaps of such compounds, so either may be the nearer.", "The magnetic cell is twice as large as the crystal's primitive cell. That folds the bands, so the next band can be the same one, brought from another wavevector.", "The remaining notes are on the crystal's structure and ground state.", "The crystal's relaxation began in space group R3 with 36 atoms in the primitive cell, and didn't keep that symmetry.", "The crystal has moments on Cu, which has no U, and in our tests on such compounds the gap in r²SCAN+U was typically a third of HSE06's."], "on_the_method": {"known_error": "We have no test on magnets or on bands as narrow as its electrons' and holes', whose masses depend strongly on the functional and the U, and whose real carriers often hop as small polarons."}}, "run_times": {"this_property": ["r²SCAN+U single point with band energies, 6 runs (72 atoms, 60 k-points, spin-polarised): from 4.7 min (bands at 36 k-points) to 13 min (bands at 160 k-points) on 16 vCPUs (AMD EPYC), summing to 59 min.", "BoltzTraP2, band interpolation and Boltzmann transport (72 atoms, 8 bands, 49 irreducible k-points): 3 s on 4 vCPUs (AMD EPYC).", "Together these used 16 vCPU-hours."]}}